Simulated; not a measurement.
{"formula": "Y6PSe3S2", "space_group": "C2/m", "property": "orbital make-up of the electronic states", "method": {"name": "r²SCAN, with Löwdin's projections of the states", "program": "our DFT code", "known_error": "In our tests on 61 crystals, our DFT code and VASP agreed within 0.05 eV on a centre and 1 point on a share nine times in ten, but another choice of orbitals often changes a share by 10 to 60% of itself, and typically moves a centre by 0.1 eV, or by 0.3 for an early metal's d and 0.7 for a metal's p."}, "notes": ["Our DFT code projects the states on free atoms' orbitals, made orthogonal by Löwdin's method, and our own script averages over energy, so counts and shares are approximate.", "A shell's centre is the mean energy of the middle 80% of its filled states, over all its element's atoms, and its marks are the means around their 10% and 90% points. Its count includes its share of the bonds, so a formally empty shell has one too.", "Energies are from the Fermi level, and states are counted down to −17 eV. A shell may have gaps between its marks, so its centre is a mean and needn't be a level. Weight in a distant band can pull a mark far out, and the centre too.", "Densities of states are of both spins, and are converged to about 5%, except beside narrow peaks and in dips. Those at the Fermi level are averaged over about 0.1 eV, so beside a steep edge they take in its tail.", "The rest of the states lies in shells that aren't named, such as most elements' outer s, or in no orbital, as between the atoms. Most metals' empty p shells aren't projected on, so their neighbours' counts and shares take in part of that weight.", "The d shell of Y is wide enough to take in part of the neighbours' states, so its weight in the filled states and at the Fermi level can be too high.", "These states are calculated without spin–orbit coupling, which would split Se 4p."], "values": {"filled_shells": {"Y 4d": {"electrons_per_atom": 2.1, "centre_eV": null, "lower_mark_eV": null, "upper_mark_eV": -0.4}, "P 3p": {"electrons_per_atom": 3.9, "centre_eV": -3.73, "lower_mark_eV": -5.0, "upper_mark_eV": -3.3}, "Se 4p": {"electrons_per_atom": 4.7, "centre_eV": -4.87, "lower_mark_eV": -6.1, "upper_mark_eV": -3.8}, "S 3p": {"electrons_per_atom": 4.6, "centre_eV": -5.61, "lower_mark_eV": -6.4, "upper_mark_eV": -4.5}}, "states_at_the_fermi_level_per_eV_per_atom": 0.37, "mean_states_per_eV_per_atom_in_ranges_from_the_fermi_level": {"−1.5 to 0 eV": 0.26, "−0.3 to 0 eV": 0.34, "0 to 0.3 eV": 0.36, "0 to 1.5 eV": 0.54}, "shares_at_the_fermi_level_percent": {"Y 4d": 84, "Se 4p": 5, "S 3p": 2, "P 3p": 1, "the rest": 7}, "states_at_the_fermi_level_per_eV_per_atom_of_its_element": {"Y 4d": 0.63, "P 3p": 0.051, "Se 4p": 0.075, "S 3p": 0.049}}, "structure": {"cell": {"a": 6.908, "b": 11.963, "c": 7.029, "beta": 109.11}, "sites": [["Y", "4i", 0.253, 0, 0.7746], ["Y", "8j", 0.2392, 0.1638, 0.2258], ["P", "2a", 0, 0, 0], ["Se", "2d", 0, 0.5, 0.5], ["Se", "4h", 0, 0.1677, 0.5], ["S", "4g", 0, 0.3332, 0]], "relaxed_in": "r²SCAN", "starting_structure": "a calculated one from the Alexandria database"}, "ground_state": {"method": "r²SCAN", "program": "our DFT code", "energy_above_hull_meV_per_atom": 0, "magnetic_order": "none"}, "notes_on_the_results": {"notes": ["Part of Y 4d lies far down, among the s bands, which pull its lower mark down to −10.7 eV, and can pull its centre too, which comes out at −3.85 eV, so neither is given as a value.", "Within 1.5 eV of the Fermi level the density of states, per eV and atom and averaged over about 0.1 eV, is highest (0.82) at the upper end of that range. Within 1.5 eV of the Fermi level it is lowest (0.11) at the lower end of that range."]}, "run_times": {"this_property": ["Our DFT code, r²SCAN single point with density of states (12 atoms, 6×6×6 k-mesh, 1,440-point k-mesh for the density of states): 55 s on 16 vCPUs (AMD EPYC)."]}}